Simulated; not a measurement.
{"series": "Core levels of the products of the adsorption of HCOOH on the bare (100) faces of cubic nitrides and carbides", "what_changes": "the compound", "about": "These values are gathered from the members' own records, and the series may have further members that aren't given here. A pair of members is compared in the methods that have both. The methods disagree on it if two put it in opposite orders, each by more than any stated margin, and it's otherwise too close to tell if one is within that margin. Signs are counted likewise. A percentage is null where the mean size is within the margin. Agreement between methods doesn't show that they're right.", "quantities": [{"quantity": "O 1s binding energy from the Fermi level, in eV", "methods_and_checks": ["Plane-wave PAW DFT in VASP 6.6.1, as the difference of total energies with and without a core hole, corrected on a surface for the hole's periodic images. Each functional takes the same structure, which r²SCAN+rVV10 in our DFT code relaxed, mostly from a learned potential's proposal. Each element's binding energies are tied to one measured line, so the functionals' agreement on their size shows little, and it's their changes between members that test them. The runs have a frozen core, and on our test molecules r²SCAN's 2p shifts of Al, Si, P and S were on average 6 to 7% larger than all-electron PySCF's, by up to 0.6 eV, and some metals' were off by as large a share or more. A small shift whose initial- and final-state parts nearly cancel can be off by a larger one. A member with unlike atoms of an element gives the sort that its note names. Unless the quantity names an element, that atom can be of another element from one member to the next, as the one that binds comes first. Outside metals each face has its own zero, its vacuum level, so a change of binding energy between faces includes that of their potentials, and spectra wouldn't show it as it stands. Members can differ in their site and coverage, and their own records have the known errors."], "members": [{"member": "bare TiN(100)", "note": "1s of O in CHO2, bonded to C, and to Ti of the surface; its sort is unchecked against measurements", "r²SCAN": 532.24, "RPBE": 532.07, "PBEsol": 532.18}, {"member": "bare cubic TaN(100), distorted", "note": "1s of O in CHO2, bonded to C, and to Ta of the surface; its own record has a doubt; its sort is unchecked against measurements. Here the slab is probably too thin or too distorted, so Ta's lines may be off by 0.8 eV, which can be most of a shift, and others are less sure.", "r²SCAN": 532.63, "RPBE": 532.48, "PBEsol": 532.59}], "agreement": {"margin": 0.1, "all methods": {"on_each_member's_sign": {"agree": 2, "disagree": 0}, "on_each_pair's_order": {"agree": 1, "disagree": 0}}, "RPBE against r²SCAN": {"on_each_member's_sign": {"agree": 2, "disagree": 0}, "on_each_pair's_order": {"agree": 1, "disagree": 0}, "mean_difference": -0.16, "mean_absolute_difference_as_percent_of_the_mean_size": 0.0, "mean_absolute_difference_in_changes_between_members_as_percent_of_their_mean_size": 5.1}, "PBEsol against r²SCAN": {"on_each_member's_sign": {"agree": 2, "disagree": 0}, "on_each_pair's_order": {"agree": 1, "disagree": 0}, "mean_difference": -0.05, "mean_absolute_difference_as_percent_of_the_mean_size": 0.0, "mean_absolute_difference_in_changes_between_members_as_percent_of_their_mean_size": 5.1}}}, {"quantity": "shift from free HCOOH's O bonded to C, in eV", "methods_and_checks": ["Plane-wave PAW DFT in VASP 6.6.1, as the difference of total energies with and without a core hole, corrected on a surface for the hole's periodic images. Each functional takes the same structure, which r²SCAN+rVV10 in our DFT code relaxed, mostly from a learned potential's proposal. Each element's binding energies are tied to one measured line, so the functionals' agreement on their size shows little, and it's their changes between members that test them. The runs have a frozen core, and on our test molecules r²SCAN's 2p shifts of Al, Si, P and S were on average 6 to 7% larger than all-electron PySCF's, by up to 0.6 eV, and some metals' were off by as large a share or more. A small shift whose initial- and final-state parts nearly cancel can be off by a larger one. A member with unlike atoms of an element gives the sort that its note names. Unless the quantity names an element, that atom can be of another element from one member to the next, as the one that binds comes first. Outside metals each face has its own zero, its vacuum level, so a change of binding energy between faces includes that of their potentials, and spectra wouldn't show it as it stands. Members can differ in their site and coverage, and their own records have the known errors."], "members": [{"member": "bare TiN(100)", "note": "1s of O in CHO2, bonded to C, and to Ti of the surface; counted from free HCOOH's O bonded to C; its sort is unchecked against measurements", "r²SCAN": -3.94, "RPBE": -4.1, "PBEsol": -3.87}, {"member": "bare cubic TaN(100), distorted", "note": "1s of O in CHO2, bonded to C, and to Ta of the surface; counted from free HCOOH's O bonded to C; its own record has a doubt; its sort is unchecked against measurements. Here the slab is probably too thin or too distorted, so Ta's lines may be off by 0.8 eV, which can be most of a shift, and others are less sure.", "r²SCAN": -2.97, "RPBE": -3.13, "PBEsol": -2.88}], "agreement": {"margin": 0.1, "all methods": {"on_each_member's_sign": {"agree": 2, "disagree": 0}, "on_each_pair's_order": {"agree": 1, "disagree": 0}}, "RPBE against r²SCAN": {"on_each_member's_sign": {"agree": 2, "disagree": 0}, "on_each_pair's_order": {"agree": 1, "disagree": 0}, "mean_difference": -0.16, "mean_absolute_difference_as_percent_of_the_mean_size": 4.6, "mean_absolute_difference_in_changes_between_members_as_percent_of_their_mean_size": 0.0}, "PBEsol against r²SCAN": {"on_each_member's_sign": {"agree": 2, "disagree": 0}, "on_each_pair's_order": {"agree": 1, "disagree": 0}, "mean_difference": 0.08, "mean_absolute_difference_as_percent_of_the_mean_size": 2.3, "mean_absolute_difference_in_changes_between_members_as_percent_of_their_mean_size": 2.1}}}, {"quantity": "C 1s binding energy from the Fermi level, in eV", "methods_and_checks": ["Plane-wave PAW DFT in VASP 6.6.1, as the difference of total energies with and without a core hole, corrected on a surface for the hole's periodic images. Each functional takes the same structure, which r²SCAN+rVV10 in our DFT code relaxed, mostly from a learned potential's proposal. Each element's binding energies are tied to one measured line, so the functionals' agreement on their size shows little, and it's their changes between members that test them. The runs have a frozen core, and on our test molecules r²SCAN's 2p shifts of Al, Si, P and S were on average 6 to 7% larger than all-electron PySCF's, by up to 0.6 eV, and some metals' were off by as large a share or more. A small shift whose initial- and final-state parts nearly cancel can be off by a larger one. A member with unlike atoms of an element gives the sort that its note names. Unless the quantity names an element, that atom can be of another element from one member to the next, as the one that binds comes first. Outside metals each face has its own zero, its vacuum level, so a change of binding energy between faces includes that of their potentials, and spectra wouldn't show it as it stands. Members can differ in their site and coverage, and their own records have the known errors."], "members": [{"member": "bare TiN(100)", "note": "1s of C in CHO2, bonded to H and 2 O; its sort is unchecked against measurements", "r²SCAN": 287.52, "RPBE": 287.3, "PBEsol": 287.39}, {"member": "bare cubic TaN(100), distorted", "note": "1s of C in CHO2, bonded to H and 2 O; its own record has a doubt; its sort is unchecked against measurements. Here the slab is probably too thin or too distorted, so Ta's lines may be off by 0.8 eV, which can be most of a shift, and others are less sure.", "r²SCAN": 287.56, "RPBE": 287.33, "PBEsol": 287.44}], "agreement": {"margin": 0.1, "all methods": {"on_each_member's_sign": {"agree": 2, "disagree": 0}, "on_each_pair's_order": {"agree": 0, "disagree": 0, "too_close_to_tell": 1}}, "RPBE against r²SCAN": {"on_each_member's_sign": {"agree": 2, "disagree": 0}, "on_each_pair's_order": {"agree": 0, "disagree": 0, "too_close_to_tell": 1}, "mean_difference": -0.225, "mean_absolute_difference_as_percent_of_the_mean_size": 0.1, "mean_absolute_difference_in_changes_between_members_as_percent_of_their_mean_size": null}, "PBEsol against r²SCAN": {"on_each_member's_sign": {"agree": 2, "disagree": 0}, "on_each_pair's_order": {"agree": 0, "disagree": 0, "too_close_to_tell": 1}, "mean_difference": -0.125, "mean_absolute_difference_as_percent_of_the_mean_size": 0.0, "mean_absolute_difference_in_changes_between_members_as_percent_of_their_mean_size": null}}}, {"quantity": "shift from free HCOOH's C bonded to H and 2 O, in eV", "methods_and_checks": ["Plane-wave PAW DFT in VASP 6.6.1, as the difference of total energies with and without a core hole, corrected on a surface for the hole's periodic images. Each functional takes the same structure, which r²SCAN+rVV10 in our DFT code relaxed, mostly from a learned potential's proposal. Each element's binding energies are tied to one measured line, so the functionals' agreement on their size shows little, and it's their changes between members that test them. The runs have a frozen core, and on our test molecules r²SCAN's 2p shifts of Al, Si, P and S were on average 6 to 7% larger than all-electron PySCF's, by up to 0.6 eV, and some metals' were off by as large a share or more. A small shift whose initial- and final-state parts nearly cancel can be off by a larger one. A member with unlike atoms of an element gives the sort that its note names. Unless the quantity names an element, that atom can be of another element from one member to the next, as the one that binds comes first. Outside metals each face has its own zero, its vacuum level, so a change of binding energy between faces includes that of their potentials, and spectra wouldn't show it as it stands. Members can differ in their site and coverage, and their own records have the known errors."], "members": [{"member": "bare TiN(100)", "note": "1s of C in CHO2, bonded to H and 2 O; counted from free HCOOH's C bonded to H and 2 O; its sort is unchecked against measurements", "r²SCAN": -5.5, "RPBE": -5.51, "PBEsol": -5.29}, {"member": "bare cubic TaN(100), distorted", "note": "1s of C in CHO2, bonded to H and 2 O; counted from free HCOOH's C bonded to H and 2 O; its own record has a doubt; its sort is unchecked against measurements. Here the slab is probably too thin or too distorted, so Ta's lines may be off by 0.8 eV, which can be most of a shift, and others are less sure.", "r²SCAN": -4.89, "RPBE": -4.92, "PBEsol": -4.66}], "agreement": {"margin": 0.1, "all methods": {"on_each_member's_sign": {"agree": 2, "disagree": 0}, "on_each_pair's_order": {"agree": 1, "disagree": 0}}, "RPBE against r²SCAN": {"on_each_member's_sign": {"agree": 2, "disagree": 0}, "on_each_pair's_order": {"agree": 1, "disagree": 0}, "mean_difference": -0.02, "mean_absolute_difference_as_percent_of_the_mean_size": 0.4, "mean_absolute_difference_in_changes_between_members_as_percent_of_their_mean_size": 3.3}, "PBEsol against r²SCAN": {"on_each_member's_sign": {"agree": 2, "disagree": 0}, "on_each_pair's_order": {"agree": 1, "disagree": 0}, "mean_difference": 0.22, "mean_absolute_difference_as_percent_of_the_mean_size": 4.2, "mean_absolute_difference_in_changes_between_members_as_percent_of_their_mean_size": 3.3}}}, {"quantity": "shift from the substrate's own line, of a surface atom that the species has changed, in eV", "methods_and_checks": ["Plane-wave PAW DFT in VASP 6.6.1, as the difference of total energies with and without a core hole, corrected on a surface for the hole's periodic images. Each functional takes the same structure, which r²SCAN+rVV10 in our DFT code relaxed, mostly from a learned potential's proposal. Each element's binding energies are tied to one measured line, so the functionals' agreement on their size shows little, and it's their changes between members that test them. The runs have a frozen core, and on our test molecules r²SCAN's 2p shifts of Al, Si, P and S were on average 6 to 7% larger than all-electron PySCF's, by up to 0.6 eV, and some metals' were off by as large a share or more. A small shift whose initial- and final-state parts nearly cancel can be off by a larger one. A member with unlike atoms of an element gives the sort that its note names. Unless the quantity names an element, that atom can be of another element from one member to the next, as the one that binds comes first. Outside metals each face has its own zero, its vacuum level, so a change of binding energy between faces includes that of their potentials, and spectra wouldn't show it as it stands. Members can differ in their site and coverage, and their own records have the known errors."], "members": [{"member": "bare TiN(100)", "note": "2p3/2 of surface Ti bonded to 5 N, and to O of the species; its sort is unchecked against measurements", "r²SCAN": 0.25, "RPBE": 0.21, "PBEsol": 0.2}, {"member": "bare cubic TaN(100), distorted", "note": "4f7/2 of surface Ta bonded to 5 N, and to O of the species; its own record has a doubt; its sort is unchecked against measurements. Here the slab is probably too thin or too distorted, so Ta's lines may be off by 0.8 eV, which can be most of a shift, and others are less sure.", "r²SCAN": 0.06, "RPBE": 0.0, "PBEsol": -0.03}], "agreement": {"margin": 0.1, "all methods": {"on_each_member's_sign": {"agree": 1, "disagree": 0, "too_close_to_tell": 1}, "on_each_pair's_order": {"agree": 1, "disagree": 0}}, "RPBE against r²SCAN": {"on_each_member's_sign": {"agree": 1, "disagree": 0, "too_close_to_tell": 1}, "on_each_pair's_order": {"agree": 1, "disagree": 0}, "mean_difference": -0.05, "mean_absolute_difference_as_percent_of_the_mean_size": 32.3, "mean_absolute_difference_in_changes_between_members_as_percent_of_their_mean_size": 10.5}, "PBEsol against r²SCAN": {"on_each_member's_sign": {"agree": 1, "disagree": 0, "too_close_to_tell": 1}, "on_each_pair's_order": {"agree": 1, "disagree": 0}, "mean_difference": -0.07, "mean_absolute_difference_as_percent_of_the_mean_size": 45.2, "mean_absolute_difference_in_changes_between_members_as_percent_of_their_mean_size": 21.1}}}]}